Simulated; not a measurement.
{"formula": "Cs2CaCl4", "space_group": "I4/mmm", "property": "Bader charges", "method": {"name": "r²SCAN+rVV10, with Bader's analysis of the density", "program": "our DFT code", "known_error": "In our tests on over 100 crystals, our DFT code's and VASP's mean charges of an element differed by 0.01 e in the median, and by about 0.3 e at most, in perchlorates, where our DFT code's match a calculation with all the electrons."}, "notes": ["A Bader charge is not an oxidation state: in a salt it's usually smaller, and in an alloy it also counts how the atoms share the space.", "Our own script averages the atoms' charges, and gives any maximum of the density on a bond between two like atoms of a non-metal or metalloid to those atoms.", "The remaining notes are on the crystal's structure and ground state.", "The gap of a halide in r²SCAN+rVV10 is typically 25 to 35% too narrow, by our tests."], "values": {"mean_charges_e": {"Cs": 0.87, "Ca": 1.58, "Cl": -0.83}, "mean_basin_volumes_Å3": {"Cs": 39.4, "Ca": 12.5, "Cl": 35.4}}, "structure": {"cell": {"a": 5.329, "c": 17.151}, "sites": [["Cs", "4e", 0, 0, 0.3568], ["Ca", "2a", 0, 0, 0], ["Cl", "4c", 0, 0.5, 0], ["Cl", "4e", 0, 0, 0.1584]], "relaxed_in": "r²SCAN+rVV10", "starting_structure": "a calculated one from the Materials Project"}, "ground_state": {"method": "r²SCAN+rVV10", "program": "our DFT code", "energy_above_hull_meV_per_atom": 7, "magnetic_order": "none"}, "notes_on_the_results": {"notes": ["The basins leave out 4% of the cell, where the density is under 0.001 electrons per bohr³."]}, "run_times": {"this_property": ["Our DFT code, r²SCAN+rVV10 single point with Bader charges (7 atoms, 147 k-points): 22 s on 4 vCPUs (Intel Xeon)."]}}